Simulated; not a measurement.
{"formula": "Ra2La2Cu2Ti2O11", "space_group": "P4/mmm", "property": "band gap", "method": {"name": "HSE06, without phonons or spin–orbit coupling, but for the values that name the coupling", "program": "dft", "known_error": "In our tests on nine magnetic oxides of copper, HSE06's gap was always wider than the measured one, by 1.4 eV on average."}, "notes": ["Whether the gap is direct is judged in the zone of the magnetic cell, which is twice as large as the crystal's primitive cell and folds its bands.", "Excitations within a partly filled d shell can absorb light far below this gap.", "That is with the moments along c, and is only an estimate, since a magnet's band edges may be other states in the two methods.", "The remaining notes are on the crystal's structure and ground state.", "Nearly all the compounds of Ra from which the hull is built are copies of like elements' compounds, so a missing competing phase is likelier than usual.", "r²SCAN can choose the wrong magnetic order, or give one to a crystal that really has none."], "values": {"band_gap_eV": 2.56, "gap_type": "indirect", "least_direct_gap_eV": 3.04, "band_gap_with_spin_orbit_eV": 2.54, "sizes_of_the_largest_moments_within_atomic_spheres_μB": {"Cu": 0.67}}, "structure": {"cell": {"a": 3.946, "c": 16.209}, "sites": [["Ra", "2g", 0, 0, 0.2637], ["La", "1a", 0, 0, 0], ["La", "1b", 0, 0, 0.5], ["Cu", "2h", 0.5, 0.5, 0.393], ["Ti", "2h", 0.5, 0.5, 0.1242], ["O", "1c", 0.5, 0.5, 0], ["O", "2h", 0.5, 0.5, 0.2379], ["O", "4i", 0, 0.5, 0.1123], ["O", "4i", 0, 0.5, 0.403]], "relaxed_in": "r²SCAN", "starting_structure": "a guess, made by putting other elements into another crystal's structure, with its cell estimated from like compounds, by learned potentials and a fit to DFT's volumes"}, "ground_state": {"method": "r²SCAN", "program": "dft", "energy_above_hull_meV_per_atom": 0, "band_gap_eV": 0.41, "band_gap_with_spin_orbit_eV": 0.39, "magnetic_order": "antiferromagnetic"}, "notes_on_the_results": {"notes": ["The gap with spin–orbit coupling is HSE06's, less the 0.02 eV that the coupling takes from the gap in r²SCAN on this structure."]}, "run_times": {"this_property": ["HSE06 single point with band energies (38 atoms, 9 k-points, bands at 3 k-points, spin-polarised): 42 s on 32 vCPUs (Intel Xeon)."]}}